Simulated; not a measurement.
{"formula": "Cs2KNpO4", "space_group": "P2/m", "property": "magnetic ground state among collinear orders", "method": {"name": "r²SCAN", "program": "dft", "known_error": "On compounds of Ce, Yb and the actinides in our tests, it told rightly whether a magnet has a net moment or is an antiferromagnet in 29 of 41, and gave moments to 30 of 43 that have no magnetic order."}, "notes": ["The moments are spins alone, and a site's is that within a sphere whose radius is about 0.4 of its atom's shortest bond.", "A label such as O1 counts that element's sites, in the structure's order.", "The values with spin–orbit coupling rest on a further run, with no atom moved and the spins started along c. All the others leave it out. A small change in an actinide's spin doesn't show that the coupling matters little.", "A partly filled 5f shell has several states in r²SCAN, and a calculation can end in one that is up to 0.1 eV per atom above the lowest, with another gap and another ranking of the magnetic orders.", "The moments on neptunium are the spins alone, without the orbital moment, which opposes the spin and is usually as large or larger. The real moments on neptunium, and their order, may be quite different, or they may vanish.", "r²SCAN puts the filled 5f levels of neptunium too high and the empty ones too low, so the real gap may be much wider than r²SCAN's, as it was by 1.5 to 2 eV in our tests of three dioxides.", "With spin–orbit coupling a gap in r²SCAN is usually too narrow, so it needn't be nearer the real one than the gap without."], "caution": "Some of these results are doubtful; see the notes after them.", "values": {"magnetic_order": "ferromagnetic", "kind_of_order_is_decided_in_this_method": false, "net_moment_μB_per_formula_unit": 2.0, "magnetisation_T": 0.14, "site_moments_μB": {"Np": 1.71, "O1": -0.09}, "with_spin_orbit": {"sizes_of_spin_moments_μB": {"Np": 1.61}, "net_spin_moment_μB_per_formula_unit": 1.9}, "without_it_on_the_same_k_points": {"sizes_of_spin_moments_μB": {"Np": 1.72}, "net_spin_moment_μB_per_formula_unit": 2.0}}, "structure": {"cell": {"a": 6.675, "b": 3.648, "c": 7.215, "beta": 110.88}, "sites": [["Cs", "1a", 0, 0, 0], ["Cs", "1e", 0.5, 0.5, 0], ["K", "1f", 0, 0.5, 0.5], ["Np", "1g", 0.5, 0, 0.5], ["O", "2m", 0.3143, 0, 0.6598], ["O", "2n", 0.3102, 0.5, 0.3191]], "relaxed_in": "r²SCAN", "starting_structure": "a calculated one from the Alexandria database"}, "ground_state": {"method": "r²SCAN", "program": "dft", "energy_above_hull_meV_per_atom": 46}, "notes_on_the_results": {"notes": ["By their coarse meshes of k-points, the list's energies can be several meV off.", "The magnetic order is undecided, since the lowest states are too close to rank with confidence. One of them has opposed spins and no net moment, and the values are for another.", "This is the lowest state found from 14 collinear starts. The list's distances and energies, per Np, are from rougher runs with fewer k-points, on the structure relaxed from parallel spins. With the full k-points, and relaxed only where that promised a gain, the best other state lies within 0.1 meV per Np of it. The list leaves out further states, from 0.0 up."]}}